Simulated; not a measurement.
{"formula": "Rb2(OH)Br", "space_group": "P2_1/m", "property": "point defect", "of": {"defect": "interstitial Rb"}, "method": {"name": "HSE06 supercell at one k-point, with the atoms held where r²SCAN+rVV10 left them after a search in PBEsol, and corrected for its size", "program": "VASP 6.6.1, with our DFT code for the band gap and the permittivities, and pydefect 0.10.1 for the correction"}, "notes": ["Charges from +1 to −1 were calculated, in a supercell of 50 atoms whose images lie 10.3 Å apart. There, at one mean-value k-point, away from Γ, VASP relaxed seven defect structures with PBEsol, and then, with r²SCAN+rVV10, the best at each charge that the defect held. A relaxation stops, often at its first step in the second functional, once it is predicted to gain under 4 meV more in the first or 8 meV in the second, and that gain is counted. One that runs out of steps may have up to 50 meV left. The size correction (after Kumagai and Oba) uses a static permittivity of 4.9 to 6.2 by axis.", "Only its likeliest places were calculated, so a lower one may have been missed. Only the nearest neighbours are listed, so longer bonds may be left out.", "The remaining notes are on the crystal's structure and ground state.", "The gap in r²SCAN+rVV10 is typically 20 to 30% too narrow, by our tests."], "caution": "Some of these results are doubtful; see the notes after them.", "structure": {"cell": {"a": 6.848, "b": 4.43, "c": 8.845, "beta": 108.38}, "sites": [["Rb", "2e", 0.207, 0.25, 0.3831], ["Rb", "2e", 0.2175, 0.25, 0.9643], ["O", "2e", 0.808, 0.25, 0.8291], ["H", "2e", 0.6595, 0.25, 0.7886], ["Br", "2e", 0.6764, 0.25, 0.3016]], "relaxed_in": "r²SCAN+rVV10", "starting_structure": "a calculated one from the Materials Project"}, "values": {"host_band_gap_eV": 5.05, "stable_charges": [1, 0], "transition_levels": [{"charges": "+1/0", "above_valence_band_eV": 4.87, "below_conduction_band_eV": 0.18, "kind": "shallow donor"}]}, "ground_state": {"method": "r²SCAN+rVV10", "program": "our DFT code", "energy_above_hull_meV_per_atom": 9, "magnetic_order": "none"}, "notes_on_the_results": {"notes": ["VASP then ran HSE06 on two of the defect's structures and on the perfect cell, with the atoms held. Those are the states that were stable in r²SCAN or might become so, and the hybrid hasn't tested any other charge. The valence-band top is the perfect cell's highest level, moved by r²SCAN's step from its k-point to the true top, and the gap of 5.0 eV is HSE06's by our DFT code.", "As the Fermi level rises through the gap, the defect's charge goes from +1 to 0. (+1/0) is shallow: no deeper state of its electron was found, and a hydrogen-like model with a calculated band mass of 0.4 free-electron masses binds it by roughly 0.18 eV. No negative state was found to be stable in the gap.", "Counting from the valence-band top, the study from r²SCAN+rVV10's energies, in the same gap, has (+1/0) shallow, about 0.18 eV from the conduction-band bottom by a hydrogen-like model.", "At a charge of +1, it has 3 O at 2.67 to 2.89 Å, 1 Br at 3.10 Å and 2 Rb at 3.17 to 3.25 Å, and one Rb atom has moved 1.6 Å away from it.", "At a charge of −1 at least one starting structure didn't settle, or rearranged the whole cell, and is left out.", "A shallow level's depth isn't the hybrid's own, since the model takes its mass and permittivity from the study in r²SCAN. HSE06 often makes so wide a gap too narrow, by a few tenths of an eV or, in the widest, by over 2 eV, so levels may lie further from one edge or both than is given, and one just inside the true gap may be missed."], "on_the_method": {"known_error": "This sort of defect wasn't checked systematically, but donors' levels deeper than 0.1 eV were 0.3 eV from measured ones on average, and anion vacancies' 0.5 eV."}}, "run_times": {"this_property": ["Our DFT code, r²SCAN single point, 2 runs (10 atoms): 7 s (36 k-points) and 13 s (144 k-points) on 4 vCPUs (AMD EPYC).", "Our DFT code, r²SCAN single point with band energies (10 atoms, 36 k-points, bands at 96 k-points): 9 s on 16 vCPUs (AMD EPYC).", "Our DFT code, r²SCAN single point with band energies (10 atoms, 36 k-points, bands at 37 k-points): 7 s on 4 vCPUs (AMD EPYC).", "Our DFT code, HSE06 single point with band energies (10 atoms, 30 k-points, bands at 3 k-points): 73 s on 16 vCPUs (Intel Xeon).", "Our DFT code, r²SCAN single point with band energies (10 atoms, 80 k-points, bands at 4 k-points): 9 s on 4 vCPUs (Intel Xeon).", "Our DFT code, r²SCAN DFPT Γ-point phonons, permittivity and Born charges with their ground state (10 atoms, 36 k-points, further k-points of its own for the field's response): 23 s on 16 vCPUs (Intel Xeon).", "pydefect, finite-size charge corrections, 8 runs: 3 to 4 s each on 4 vCPUs (AMD EPYC), summing to 25 s.", "Its runs, timed or not, include those on the perfect crystal, and the semilocal search for the defect's structures."]}}